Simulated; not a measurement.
{"material": "P6₂22 NbGe₂(0001) on Pm-3m Ti₃InN(111)", "family": "joints between two conductors", "design": {"substrate": "Ti3InN", "film": "NbGe2", "fit": 1}, "method": "One abrupt interface between two stoichiometric slabs in vacuum, at 0 K, with the film strained to the substrate. Indices are on the axes of each space group's standard setting. Each crystal was relaxed beforehand in r²SCAN+rVV10 in VASP. The learned potential PET-MAD ranked its faces and endings, and with D3 chose the arrangement, and but for magnetic metals and some other magnets set the film's thinning and inner displacements and each slab's far face, which DFT holds as they are. r²SCAN+rVV10 in our DFT code (PAW, 480 eV, dipole correction) relaxed up to 6 Å on each side of the interface, and the same atoms of each slab alone, for up to three pairs of endings. The values are those of the pair with the highest work of separation less the cost of its two cuts, which is the potential's less what the bare slabs gain in DFT.", "check_against_measurements": {"summary": "The works were compared with published values for 30 pairs. The 6 pairs of solid elements, whose values rest on estimated surface energies, were 0.27 J/m² off (root mean square), but the 24 of a metal on a carbide, nitride or boride, mostly measured as liquid drops and then raised by 28% (the median by which the solid metals' calculated surface energies exceed their liquids' measured surface tensions), were 1.3 J/m² too high on average, and their differences hardly beat predicting none (1.15 against 1.26 J/m²). The work functions of 41 faces, nearly all of elements, were 0.31 eV off, and 0.11 eV too low on average. Works between other compounds, and the distance, are unchecked. About a fifth of the library was added after this comparison: most of its magnets, ordered alloys and semimetals, every crystal of over 24 atoms, and those with Pr, Nd or a noble gas.", "properties": {"work of separation": {"bar": "missed, with an error in a change of 1.18 J/m², against a bar of 0.45 and 1.44 for predicting no change", "least_change_taken_as_resolved": "1.45 J/m²"}, "contact potential": {"bar": "missed, with an error in a change of 0.41 eV, against a bar of 0.30 and 0.82 for predicting no change", "least_change_taken_as_resolved": "0.45 eV"}}}, "warnings": ["Nothing tests how far the two crystals would react in time, or whether this interface could be grown. Other faces, endings or oxygen contents can give very different values."], "substrate": {"formula": "Ti3InN", "space_group": "Pm-3m", "lattice_lengths_A": [4.179, 4.179, 4.179], "face": "(111)", "cells_in_the_ending": 1, "outer_planes_before_relaxing": "Ti₃In, N at 1.2 Å, Ti₃In at 2.4 Å", "on_the_relaxed_bare_face": "each element's outermost atom lies at a depth of 0.0 Å for In, 0.4 Å for Ti and 1.6 Å for N", "bare_work_function_eV": 4.6}, "film": {"formula": "NbGe2", "space_group": "P6_222", "lattice_lengths_A": [4.957, 4.957, 6.768], "face": "(0001)", "cells_in_the_ending": 1, "outer_planes_before_relaxing": "NbGe₂, NbGe₂ at 2.3 Å", "on_the_relaxed_bare_face": "each element's outermost atom lies at a depth of 0.0 Å for Ge and 0.3 Å for Nb", "note": "The lattice lengths are the unstrained crystal's, and the bare levels the strained film's.", "bare_work_function_eV": 4.38}, "fit": "4 cells of NbGe₂(0001) on 3 of Ti₃InN(111), with [2-1-10] along [1-21], in 90.7 Å² and 147 atoms; the film is strained by +3.2% and +3.2% in the plane and −1.3% along its normal", "values": {"work_of_separation_J_per_m2": 4.19, "shortest_distance_across_A": 2.63, "contact_potential_eV": -0.22}, "standard_errors": {}, "definitions": {"work_of_separation_J_per_m2": "The energy to part the interface into two relaxed slabs, with the film still strained.", "shortest_distance_across_A": "The shortest distance between an atom of the substrate and one of the film.", "contact_potential_eV": "The film's work function less the substrate's, on the bare faces that join."}, "search": ["the learned potential PET-MAD, with D3's dispersion, relaxed 32 placings of 2 pairs of endings, and has a work of separation of 4.21 J/m² for this one", "Ti₃InN ends, before relaxing and in one cell of its face, in Ti₃In, N at 1.2 Å, Ti₃In at 2.4 Å", "NbGe₂ ends, before relaxing and in one cell of its face, in NbGe₂, NbGe₂ at 2.3 Å", "NbGe₂ is chiral, and the search may have laid it in either hand"], "other_endings": ["in the same DFT with Ti₃InN ending in N, Ti₃In at 1.2 Å, N at 2.4 Å, which ranks 1.38 J/m² behind: contact potential −0.47 eV and work of separation 2.79 J/m², with a bare work function of 4.85 eV for Ti₃InN and Nb–N nearest across (its joined cell's furthest atom, of N, moved 0.61 Å)"], "bonding": "shortest distance across 2.63 Å (Ge–Ti, the film's atom first); contacts within 1.17 times their covalent radii and 0.7 Å of both atoms' shortest: Ge–Ti 19.8 per nm² at 2.63–2.82 Å, Ge–In 6.6 per nm² at 2.85–3.04 Å, Nb–Ti 9.9 per nm² at 2.86–2.90 Å, Nb–In 3.3 per nm² at 2.94–2.95 Å", "structure": {"cell_A": [[0.0, 10.235, 0.0], [-8.864, -5.118, 0.0], [0.0, 0.0, 38.4]], "symbols": "N Ti Ti Ti In N Ti Ti Ti In N Ti Ti Ti In N Ti Ti Ti In N Ti Ti Ti In N Ti Ti Ti In N Ti Ti Ti In N Ti Ti Ti In N Ti Ti Ti In N Ti Ti Ti In N Ti Ti Ti In N Ti Ti Ti In N Ti Ti Ti In N Ti Ti Ti In N Ti Ti Ti In Nb Ge Ge Nb Ge Ge Nb Ge Ge Nb Ge Ge Nb Ge Ge Nb Ge Ge Nb Ge Ge Nb Ge Ge Nb Ge Ge Nb Ge Ge Nb Ge Ge Nb Ge Ge Nb Ge Ge Nb Ge Ge Nb Ge Ge Nb Ge Ge Nb Ge Ge Nb Ge Ge Nb Ge Ge Nb Ge Ge Nb Ge Ge Nb Ge Ge Nb Ge Ge Nb Ge Ge", "substrate_atoms": 75, "positions_from_the_learned_potential_A": [[-5.91, 0.01, 7.27], [-1.5, 0.87, 8.04], [-2.95, 3.39, 8.04], [-4.41, 0.87, 8.05], [-5.91, 3.42, 8.15], [-2.95, 1.71, 9.33], [-4.43, 2.56, 10.55], [-2.95, 0.0, 10.54], [-7.38, 2.56, 10.54], [-5.91, 0.01, 10.58], [-5.91, 3.41, 11.74], [-7.39, 4.26, 12.95], [-5.91, 1.71, 12.95], [-4.43, 4.26, 12.95], [-2.95, 1.71, 12.95], [-5.9, -0.0, 14.14], [-1.47, 0.85, 15.33], [-2.95, 3.43, 15.33], [-4.4, 0.89, 15.29], [-5.91, 3.42, 15.38], [-2.95, 1.74, 16.56], [-4.33, 2.65, 17.86], [-6.02, 5.15, 17.86], [-7.39, 2.48, 17.72], [-5.83, 0.07, 17.6], [-8.86, -5.11, 7.27], [-4.46, 5.99, 8.04], [-5.91, -1.73, 8.04], [-7.36, -4.25, 8.05], [-8.86, -1.7, 8.15], [-5.91, -3.41, 9.33], [-7.39, -2.55, 10.55], [-5.9, 5.12, 10.54], [-1.47, 2.56, 10.54], [-8.86, -5.11, 10.58], [-0.0, 3.41, 11.74], [-1.48, 4.26, 12.95], [-8.86, -3.41, 12.95], [-7.39, -0.85, 12.95], [-5.91, -3.41, 12.95], [-8.86, 5.11, 14.14], [-4.47, 5.99, 15.32], [-5.9, -1.7, 15.36], [-7.39, 5.95, 15.36], [-0.0, 3.41, 15.4], [-5.9, 6.82, 16.59], [-7.36, -2.59, 17.8], [-8.83, 0.08, 17.91], [-1.53, 2.47, 17.89], [-0.02, 10.12, 17.6], [-2.95, 5.12, 7.27], [-7.41, 0.87, 8.04], [-8.86, 3.39, 8.04], [-1.45, 5.99, 8.05], [-2.95, -1.7, 8.15], [-8.86, 1.71, 9.33], [-1.48, 7.68, 10.55], [-8.86, 0.0, 10.54], [-4.43, -2.55, 10.54], [-2.95, 5.13, 10.58], [-2.95, -1.7, 11.74], [-4.43, -0.85, 12.95], [-2.95, 6.82, 12.95], [-1.48, -0.85, 12.95], [0.0, 6.82, 12.95], [-2.97, 5.12, 14.13], [-7.39, 0.84, 15.33], [-0.02, 8.47, 15.29], [-1.49, 5.94, 15.33], [-2.96, 8.52, 15.38], [-0.03, 6.78, 16.55], [-1.51, 7.53, 17.84], [-2.91, 0.02, 17.72], [-4.53, -2.49, 17.89], [-3.02, 5.15, 17.6], [-2.14, 2.08, 30.92], [-0.61, 9.71, 31.13], [-3.69, -0.44, 31.13], [-2.15, -0.49, 28.87], [-3.66, 2.07, 28.87], [-0.63, 7.18, 28.86], [-8.79, 3.35, 26.65], [-1.38, 0.79, 26.65], [-2.9, 8.47, 26.66], [-2.16, 2.07, 24.44], [-0.65, 9.75, 24.43], [-3.62, -0.49, 24.43], [-2.13, -0.5, 22.21], [-3.6, 2.11, 22.2], [-0.66, 7.14, 22.19], [-8.82, 3.37, 20.05], [-1.42, 0.8, 19.94], [-2.87, 8.54, 19.88], [-2.14, 7.19, 30.92], [-0.61, 4.6, 31.13], [-3.69, 4.68, 31.13], [-2.15, 4.63, 28.87], [-3.66, 7.19, 28.87], [-0.63, 2.07, 28.86], [-8.79, -1.77, 26.65], [-1.38, 5.91, 26.65], [-2.9, 3.35, 26.66], [-2.13, 7.19, 24.43], [-0.66, 4.64, 24.44], [-3.64, 4.62, 24.43], [-2.14, 4.63, 22.22], [-3.63, 7.24, 22.21], [-0.67, 2.03, 22.25], [-8.84, -1.74, 20.12], [-1.44, 5.88, 19.96], [-2.84, 3.39, 19.96], [-6.58, -0.48, 30.92], [-5.05, 7.15, 31.13], [-8.12, -3.0, 31.13], [-6.58, -3.05, 28.87], [-8.09, -0.49, 28.87], [-5.06, 4.63, 28.86], [-4.36, 5.91, 26.65], [-5.82, -1.77, 26.65], [-7.33, 5.91, 26.66], [-6.56, -0.48, 24.43], [-5.06, 7.19, 24.44], [-8.07, -3.05, 24.46], [-6.57, -3.05, 22.29], [-8.05, -0.45, 22.25], [-5.1, 4.59, 22.2], [-4.4, 5.94, 20.07], [-5.95, -1.82, 19.97], [-7.31, -4.22, 19.97], [-6.58, 4.64, 30.92], [-5.05, 2.04, 31.13], [-8.12, 2.12, 31.13], [-6.58, 2.07, 28.87], [-8.09, 4.63, 28.87], [-5.06, -0.49, 28.86], [-4.36, 0.79, 26.65], [-5.82, 3.35, 26.65], [-7.33, 0.79, 26.66], [-6.57, 4.63, 24.43], [-5.08, 2.08, 24.43], [-8.06, 2.07, 24.42], [-6.55, 2.07, 22.21], [-8.04, 4.67, 22.2], [-5.08, -0.55, 22.19], [-4.37, 0.82, 20.05], [-5.91, 3.33, 19.88], [-7.3, 0.79, 19.95]], "relaxed_positions_A": [[-5.91, 0.01, 7.27], [-1.5, 0.87, 8.04], [-2.95, 3.39, 8.04], [-4.41, 0.87, 8.05], [-5.91, 3.42, 8.15], [-2.95, 1.71, 9.33], [-4.43, 2.56, 10.55], [-2.95, 0.0, 10.54], [-7.38, 2.56, 10.54], [-5.91, 0.01, 10.58], [-5.91, 3.41, 11.74], [-7.39, 4.26, 12.95], [-5.91, 1.71, 12.95], [-4.43, 4.26, 12.95], [-2.95, 1.71, 12.95], [-5.9, -0.01, 14.16], [-1.48, 0.87, 15.33], [-2.94, 3.42, 15.34], [-4.39, 0.9, 15.29], [-5.9, 3.42, 15.42], [-2.96, 1.74, 16.59], [-4.33, 2.64, 17.88], [-6.0, 5.17, 17.88], [-7.41, 2.51, 17.75], [-5.83, 0.07, 17.63], [-8.86, -5.11, 7.27], [-4.46, 5.99, 8.04], [-5.91, -1.73, 8.04], [-7.36, -4.25, 8.05], [-8.86, -1.7, 8.15], [-5.91, -3.41, 9.33], [-7.39, -2.55, 10.55], [-5.9, 5.12, 10.54], [-1.47, 2.56, 10.54], [-8.86, -5.11, 10.58], [0.0, 3.41, 11.74], [-1.48, 4.26, 12.95], [-8.86, -3.41, 12.95], [-7.39, -0.85, 12.95], [-5.91, -3.41, 12.95], [-8.86, 5.11, 14.16], [-4.47, 6.0, 15.32], [-5.91, -1.71, 15.36], [-7.38, 5.98, 15.36], [-0.0, 3.41, 15.43], [-5.88, 6.81, 16.62], [-7.37, -2.57, 17.81], [-8.85, 0.09, 17.92], [-1.53, 2.52, 17.88], [-0.03, 10.13, 17.63], [-2.95, 5.12, 7.27], [-7.41, 0.87, 8.04], [-8.86, 3.39, 8.04], [-1.45, 5.99, 8.05], [-2.95, -1.7, 8.15], [-8.86, 1.71, 9.33], [-1.48, 7.68, 10.55], [-8.86, 0.0, 10.54], [-4.43, -2.55, 10.54], [-2.95, 5.13, 10.58], [-2.95, -1.7, 11.74], [-4.43, -0.85, 12.95], [-2.95, 6.82, 12.95], [-1.48, -0.85, 12.95], [0.0, 6.82, 12.95], [-2.96, 5.12, 14.16], [-7.4, 0.84, 15.34], [-0.01, 8.47, 15.29], [-1.47, 5.94, 15.35], [-2.96, 8.52, 15.42], [-0.02, 6.8, 16.59], [-1.49, 7.56, 17.84], [-2.94, 0.05, 17.76], [-4.53, -2.5, 17.9], [-3.02, 5.15, 17.64], [-2.16, 2.08, 31.0], [-0.63, 9.72, 31.21], [-3.7, -0.44, 31.21], [-2.16, -0.49, 28.95], [-3.68, 2.07, 28.95], [-0.64, 7.19, 28.94], [-8.8, 3.35, 26.73], [-1.4, 0.79, 26.74], [-2.91, 8.47, 26.74], [-2.17, 2.07, 24.5], [-0.67, 9.75, 24.5], [-3.64, -0.5, 24.5], [-2.14, -0.49, 22.24], [-3.64, 2.11, 22.25], [-0.64, 7.15, 22.25], [-8.84, 3.41, 20.11], [-1.42, 0.83, 19.96], [-2.88, 8.52, 19.91], [-2.16, 7.2, 31.0], [-0.63, 4.6, 31.21], [-3.7, 4.68, 31.21], [-2.16, 4.63, 28.95], [-3.68, 7.19, 28.95], [-0.64, 2.07, 28.94], [-8.8, -1.77, 26.73], [-1.4, 5.91, 26.74], [-2.91, 3.35, 26.74], [-2.15, 7.19, 24.48], [-0.67, 4.65, 24.51], [-3.65, 4.61, 24.5], [-2.16, 4.62, 22.27], [-3.66, 7.24, 22.26], [-0.66, 2.03, 22.31], [-8.87, -1.73, 20.14], [-1.45, 5.91, 19.99], [-2.85, 3.37, 19.99], [-6.59, -0.48, 31.0], [-5.06, 7.16, 31.21], [-8.13, -3.0, 31.21], [-6.59, -3.05, 28.95], [-8.11, -0.49, 28.95], [-5.07, 4.63, 28.94], [-4.37, 5.91, 26.73], [-5.83, -1.76, 26.74], [-7.35, 5.91, 26.74], [-6.58, -0.48, 24.5], [-5.08, 7.2, 24.52], [-8.09, -3.06, 24.52], [-6.57, -3.06, 22.33], [-8.1, -0.45, 22.31], [-5.1, 4.58, 22.27], [-4.38, 5.91, 20.13], [-5.96, -1.82, 20.0], [-7.3, -4.21, 19.99], [-6.59, 4.64, 31.0], [-5.06, 2.04, 31.21], [-8.13, 2.12, 31.21], [-6.59, 2.07, 28.95], [-8.11, 4.63, 28.95], [-5.07, -0.49, 28.94], [-4.37, 0.79, 26.73], [-5.83, 3.35, 26.74], [-7.35, 0.79, 26.74], [-6.59, 4.63, 24.49], [-5.1, 2.08, 24.49], [-8.07, 2.06, 24.49], [-6.58, 2.07, 22.24], [-8.09, 4.7, 22.27], [-5.09, -0.55, 22.27], [-4.43, 0.79, 20.11], [-5.92, 3.35, 19.92], [-7.31, 0.77, 19.97]], "largest_force_eV_per_A": 0.031}, "run_times": ["structure search with the learned potential PET-MAD and D3 (147 atoms): 324 s on 16 vCPUs (AMD EPYC).", "r²SCAN+rVV10 relaxation of a slab in our DFT code, 5 runs (72 to 147 atoms): 139 to 274 s each on 16 vCPUs (AMD EPYC, Intel Xeon).", "r²SCAN+rVV10 single point of a slab in our DFT code, 2 runs (147 atoms): 190 to 269 s each on 60 vCPUs (AMD EPYC, Intel Xeon).", "r²SCAN+rVV10 single point of a slab in our DFT code, 3 runs (72 to 75 atoms): 73 to 108 s each on 16 vCPUs (AMD EPYC)."]}